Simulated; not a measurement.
{"formula": "Y3MgN", "space_group": "Pm-3m", "property": "optical response and colour of a metal", "method": {"name": "r²SCAN", "program": "dft", "known_error": "In our tests on 21 metals, its reflectance near 633 nm missed the measured one by 4 percentage points in the median, but by 19 to 28 in copper, TiN and AuAl₂, and in an earlier test by 38 in VN."}, "notes": ["The spectrum is that of independent particles, without local fields or spin–orbit coupling. The free electrons' damping isn't calculated, but taken as 0.1 eV. The transitions between bands are smeared by 0.1 eV, and their lifetimes, which would smooth peaks and dips, are left out.", "A reflectance is a flat surface's at normal incidence, and the colour is that of its mirror reflection in daylight. They and ε are means over polarisations. The film is free-standing and has that mean ε, and the sunlight is AM1.5G. The sphere is far smaller than the wavelength, and a value for a range is a mean over photon energy.", "The lowest plasmon is taken as the first energy at which ε₁ rises through zero with an ε₂ under 2, or under 5 if that zero is sharp. The strongest peak of energy loss can lie far higher."], "values": {"unscreened_plasma_energy_of_free_electrons_eV": 1.79, "lowest_plasmon_eV": 7.55, "interband_onset_eV": null, "reflectance_percent": {"450 nm": 45, "550 nm": 46, "633 nm": 43, "650 nm": 44}, "permittivity_at_633_nm": {"ε1": 5.9, "ε2": 14}, "interband_ε2": {"0.5 eV": 34, "0.75 eV": 24, "1 eV": 15, "1.25 eV": 14, "1.5 eV": 13, "2 eV": 14, "3 eV": 13, "5 eV": 4.2}, "colour_CIELAB": {"L*": 73, "a*": -2, "b*": 0, "C*": 2}, "sunlight_absorbed_by_an_opaque_piece_percent": 55, "daylight_through_a_10_nm_film_percent": 29, "absorption_of_a_small_sphere_in_water_um2_per_um3": {"400 to 700 nm": 16, "700 to 1350 nm": 7.2}, "mean_interband_ε2_from_800_to_2500_nm": 19}, "structure": {"cell": {"a": 4.88}, "sites": [["Y", "3c", 0, 0.5, 0.5], ["Mg", "1a", 0, 0, 0], ["N", "1b", 0.5, 0.5, 0.5]], "relaxed_in": "r²SCAN", "starting_structure": "a calculated one, made by putting other elements into a structure from the Materials Project or the Crystallography Open Database and relaxing it with the learned potential PET-OMat"}, "ground_state": {"method": "r²SCAN", "program": "dft", "energy_above_hull_meV_per_atom": 2, "magnetic_order": "none"}, "notes_on_the_results": {"notes": ["The mean ε₁ first rises through zero at 0.37 eV, but with an ε₂ of 47 that is too damped to count as a plasmon. The lowest zero that is sharp, or has little loss, is the plasmon at 7.55 eV.", "Up to 8 eV, the mean ε₂ of the transitions between bands has local peaks of 17 at 2.2 eV and 6.5 at 6.2 eV. It is already over 1 at 0.3 eV, the lowest energy that is looked at, so no onset is given. A clear window, in which it stays under 1 just above the plasmon, is looked for only where the plasmon lies under 5 eV.", "Between 0.5 and 5 eV, a small sphere of it in water absorbs with its most prominent peak at 4.48 eV, where its cross-section for each volume is 80 μm² per μm³ and ε is −0.88 + 4.3i. The sphere's plasmon needs ε₁ near −3.5 and a small ε₂."]}, "run_times": {"this_property": ["r²SCAN single point with independent-particle optics (5 atoms, 500 k-points, 49 empty bands): 63 s on 4 vCPUs (AMD EPYC)."]}}